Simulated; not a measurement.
{"formula": "NpO2(SeO3)", "space_group": "P2_1/m", "property": "band gap", "method": {"name": "HSE06, without phonons or spin–orbit coupling", "program": "dft", "known_error": "We have no test on such magnets, and in our tests on four magnetic dioxides of actinides HSE06 missed the measured gap by 0.3 eV on average."}, "notes": ["Whether the gap is direct is judged in the zone of the magnetic cell, which is twice as large as the crystal's primitive cell and folds its bands.", "Spin–orbit coupling, which is left out, splits a partly filled f shell, and may change this gap markedly.", "The remaining notes are on the crystal's structure and ground state.", "A partly filled 5f shell has several states in r²SCAN, and a calculation can end in one that is up to 0.1 eV per atom above the lowest, with another gap and another ranking of the magnetic orders.", "The ground state's moments on neptunium are the spins alone, without the orbital moments that spin–orbit coupling brings. The real moments on neptunium, and their order, may be quite different, or they may vanish.", "r²SCAN puts the filled 5f levels of neptunium too high and the empty ones too low, so the real gap may be much wider than r²SCAN's, as it was by 1.5 to 2 eV in our tests of three dioxides.", "r²SCAN+rVV10 can choose the wrong magnetic order, or give one to a crystal that really has none."], "caution": "The crystal's structure or ground state is in some doubt; see the notes after the results.", "values": {"band_gap_eV": 3.42, "gap_type": "direct", "least_direct_gap_eV": 3.42, "band_gap_with_spin_orbit_eV": null, "sizes_of_the_largest_moments_within_atomic_spheres_μB": {"Np": 0.78}}, "structure": {"cell": {"a": 4.201, "b": 9.259, "c": 5.26, "beta": 91.66}, "sites": [["Np", "2a", 0, 0, 0], ["Se", "2e", 0.4097, 0.25, 0.6718], ["O", "2e", 0.029, 0.25, 0.7792], ["O", "4f", -0.005, 0.596, 0.7136], ["O", "4f", 0.4902, 0.6036, 0.1428]], "relaxed_in": "r²SCAN+rVV10", "starting_structure": "a measured one from the Crystallography Open Database"}, "ground_state": {"method": "r²SCAN+rVV10", "program": "dft", "energy_above_hull_meV_per_atom": 0, "band_gap_eV": 0.99, "band_gap_with_spin_orbit_eV": 0.67, "magnetic_order": "antiferromagnetic", "kind_of_order_is_decided_in_this_method": false}, "notes_on_the_results": {"notes": ["HSE06 with spin–orbit coupling isn't set up here for magnets. The change that the coupling makes in r²SCAN+rVV10 would leave a gap of 3.11 eV, but what it does to this partly filled shell there needn't hold in HSE06.", "The remaining notes are on the crystal's structure and ground state.", "One compound that might be among its lowest competing phases, Np₃O₄(SeO₃)₃ (from the Materials Project, space group Pbca, with 152 atoms in its primitive cell), went uncalculated, so the energy above the hull may be too low.", "The magnetic order is undecided, since the lowest states are too close to rank with confidence.", "The gap depends on the order: in r²SCAN+rVV10 and on the same k-points, another state, with a net moment of 1.0 μB per formula unit, has a gap that is 0.10 eV narrower."]}, "run_times": {"this_property": ["HSE06 single point with band energies, with its SCF unconverged (28 atoms, 20 k-points, bands at 9 k-points, spin-polarised): 1.8 min on 16 vCPUs (AMD EPYC).", "HSE06 single point with band energies, 2 runs (28 atoms, 20 k-points, bands at 9 k-points, spin-polarised): 15 to 19 min each on 16 vCPUs (AMD EPYC).", "PBEsol+U single point, 2 runs (28 atoms, 8 k-points, spin-polarised): 14 to 34 s each on 4 vCPUs (AMD EPYC).", "PBEsol+U search for the lowest filling of the orbitals (28 atoms, 8 k-points, spin-polarised, light settings): 4.5 min on 4 vCPUs (AMD EPYC).", "Together these used 9.8 vCPU-hours."]}}